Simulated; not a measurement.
{"formula": "PtAu2Ga6", "space_group": "Immm", "property": "electric field gradients and quadrupole couplings", "method": {"name": "r²SCAN", "program": "dft", "known_error": "These runs use's own PAW data, which differ from the ground state's."}, "notes": ["The gradients are for atoms at rest. Vzz is the tensor's principal value of largest size. A coupling is the size of eQVzz/h, for the isotope's tabulated quadrupole moment Q (Stone, IAEA, INDC(NDS)-0833, 2021). A site's number counts its element's sites in the structure's order.", "Spin–orbit coupling is left out, which can move the gradients at and beside Pt and Au. In our tests it moved some heavy elements' by next to nothing, and Bi's in Bi₂Se₃ by over half.", "We haven't compared a gradient at Pt with measurement, so the known error doesn't cover it."], "caution": "Some of these results are doubtful; see the notes after them.", "values": {"sites": {"Pt": {"Vzz_1e21_V_per_m2": 1.61, "asymmetry": 0.7}, "Au": {"Vzz_1e21_V_per_m2": -0.98, "asymmetry": 0.87, "Vzz_axis": "along b", "isotope": "197Au", "quadrupole_coupling_size_MHz": 12.9, "highest_NQR_line_MHz": 7.23}, "Ga1": {"Vzz_1e21_V_per_m2": -3.4, "asymmetry": 0.95, "isotope": "69Ga", "quadrupole_coupling_size_MHz": 14.0, "highest_NQR_line_MHz": 8.0}, "Ga2": {"Vzz_1e21_V_per_m2": -3.26, "asymmetry": 0.08, "isotope": "69Ga", "quadrupole_coupling_size_MHz": 13.5, "highest_NQR_line_MHz": 6.74}}}, "structure": {"cell": {"a": 4.266, "b": 6.052, "c": 12.805}, "sites": [["Pt", "2a", 0, 0, 0], ["Au", "4i", 0, 0, 0.3337], ["Ga", "4h", 0, 0.2603, 0.5], ["Ga", "8l", 0, 0.245, 0.1629]], "relaxed_in": "r²SCAN", "starting_structure": "a guess, made by putting other elements into another crystal's structure, and relaxing or resizing it with learned potentials"}, "ground_state": {"method": "r²SCAN", "program": "dft", "energy_above_hull_meV_per_atom": 0, "magnetic_order": "none"}, "notes_on_the_results": {"notes": ["At Au, a coarser mesh of k-points changes the gradient by 21%.", "By Löwdin's projections in the DFT code, Au's d orbitals hold 9.50 electrons, and dxy + dx²−y² − (dxz + dyz)/2 − dz² is 0.00, with z along the axis of Vzz. These counts move charge from anions to cations, so they compare only between sites with like neighbours, and to about 0.03 electron. A positive imbalance makes Vzz more positive, but uneven p orbitals, which aren't counted, often outweigh it.", "The gradient at Pt is what is left of large parts that cancel.", "The gradient at Au is less sure than the known error says. Those of linear gold(I) were 11 to 38% too small, and those of square-planar gold(III) up to 1.9 mm/s off, most of all where the measured one is near zero.", "At Pt, Ga1 and Ga2, a coarser mesh of k-points may change the gradient by up to a quarter, or by 0.04 × 10²¹ V/m² where it is small.", "Where the asymmetry is near 1, Vzz's sign and axis say little."]}, "run_times": {"this_property": ["r²SCAN single point with electric field gradients (9 atoms, 2,560 k-points): 94 s on 4 vCPUs (Intel Xeon).", "r²SCAN single point with electric field gradients on a coarser k-mesh as a check (9 atoms, 1,125 k-points): 58 s on 4 vCPUs (Intel Xeon).", "r²SCAN single point (9 atoms, 540 k-points): 57 s on 4 vCPUs (AMD EPYC).", "Together these used 14 vCPU-minutes."]}}